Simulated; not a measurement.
{"property": "capture of carriers at a defect's level", "host": "4H-SiC", "formula": "SiC", "space_group": "P6_3mc", "defect": "Cl on a site of C next to Sc on a site of Si", "symbol": "Cl_C–Sc_Si", "level": "(-1/-2)", "lies_on": "the hexagonal site of C and the quasi-cubic site of Si", "series": ["Capture at the levels of Cl_C–Sc_Si in 4H-SiC", "Capture at the (-1/-2) level of Cl_C in 4H-SiC, alone and with a neighbouring defect", "Capture at the (-1/-2) level of Sc_Si in 4H-SiC, alone and with a neighbouring defect"], "method": "Every value is calculated by DFT, and not measured, in our plane-wave PAW DFT code. Each is under its method's name: the screened hybrid HSE06; DD-r²SCAN, which is r²SCAN with a share of 1/ε∞ = 0.151 of unscreened exact exchange; the middle-range hybrid HISS; or plain r²SCAN, whose gap is too narrow. The cell has 160 sites, on r²SCAN's lattice, with a shifted 2×2×2 k-mesh and smooth cutoffs centred on 390 eV (HSE06, DD-r²SCAN, HISS and r²SCAN). Each charge's start came from a search of many sites, shapes and spins in r²SCAN and HSE06, on an earlier build. HSE06 relaxed those starts. To find two states that a downhill path joins, one charge's structure is then given the other charge and relaxed. Each method relaxed both states at those spins, and followed each along the line through the minima, with closed shells kept unpolarised. Lower electronic states were searched for at both minima's structures, and not at the other points. The points take a looser SCF tolerance than the default, which moved a test's energy by under 0.2 meV. Where the carrier leaves its orbital on the defect, the difference of the two curves is extended as a straight line. Levels have Kumagai and Oba's correction (Phys. Rev. B 89, 195205), and count from that method's own band edges. The ions beyond the cell are added, as a second vibration that a point charge displaces, to the relaxation energies, Huang–Rhys factors, light, barriers and cross-sections. Cross-sections follow Alkauskas, Yan and Van de Walle (Phys. Rev. B 90, 075202), on each method's anharmonic curves. All take HSE06's electron–phonon coupling with the bands within 26 meV of the edge, uncorrected for the cell's charge, and a point charge's Sommerfeld factor at HSE06's harmonic mean mass. That analysis is by our own code. There is no spin–orbit coupling, dispersion term, vibrational entropy or narrowing of the gap by vibrations.", "lab_check": {"result": "This kind missed most of the marks that were set before it was compared with measurements. Only its levels passed. The figures are HSE06's, mostly for Si, Ge and GaN, and no gate oxide or silicon nitride was checked.", "levels": "Passed in HSE06 and DD-r²SCAN, and missed in the other two. 55 of 57 were found, and missed by 0.13 eV on average (10% of the gap), and by up to 0.67. DD-r²SCAN's missed by 0.13, HISS's by 0.18 and r²SCAN's by 0.28. Differences within a host missed by 0.14 eV, which is 90% of their mean size, though those over 0.2 eV had the right sign in 93% of pairs. The only three in oxides (Ga₂O₃ and ZnO) were all about 0.4 eV too shallow (34 to 71% of their depth). HSE06's gaps of GaN and AlN are 8% too narrow, and the other hybrids' 5 to 16% too wide. Oxides' gaps may be further off.", "relaxation_energies": "Missed. 20 were too large by 0.17 eV on average (53% of the measured mean), as an offset and not a factor, and the other hybrids' were larger still. In GaN about 0.07 eV of that comes from how the measured ones are defined. Changes within a host were good to 28%, and those over 0.1 eV had the right sign in 96% of pairs. Ten phonon energies were 37% too low, largely as they leave out the ions beyond the cell.", "light": "Missed. All 16 energies were too low, by 0.45 eV on average (17%; DD-r²SCAN's missed by 12% and HISS's by 11%) and by up to 1.3 in ZnO, though changes over 0.2 eV within a host all had the right sign. Ten widths in GaN were within 11% on average, but their order was unreliable.", "cross_sections": "Missed badly. 30 of 44 got a value. The 16 that release under three times their relaxation energy were off by a median factor of 10, and by up to 10⁵. The other 14 were off by a median factor of about 6,000, and by up to 10¹⁰ or more, nearly all too low, as were all 7 at attractive centres.", "barriers": "Missed. The cross-sections' own had a value for only 11, which missed by 0.02 eV on average, or as much as their size. Of the 16 classical barriers on the curves, 8 were under 0.1 eV, and the rest were 0.12 to 2.3 eV. So a high barrier or a small cross-section here doesn't show that the real capture is slow."}, "known_error": "A random sample, of 69 levels of 25 defects, was repeated in HSE06 in a cell about twice as large, at one k-point. In gaps over 2 eV the levels moved by 0.3% of the gap on average, the relaxation energies by 1.5% of their mean and the barriers by 5% of theirs. In narrower gaps those were 1.3%, 7% and 27%, the last mostly in a few cases. Cross-sections typically moved under twofold, but at worst by over 10⁵ (in Ge). By the later, fuller set of those repeats, about one in nine distances between the minima, and one in seven Huang–Rhys factors, moved by 10% or more. Searching 26 crossings in all coordinates changed their barriers by about 20% of their mean, and lowered 5 by over 0.1 eV. In a small cell, VASP's HSE06 repeated 172 sums of the two relaxation energies to 0.3% of their mean in the wider gaps, and to 0.5% in the narrower. In one more it ended in another electronic state, and was 55% higher. A barrier that rests on an extended curve is rough. Searching 61 defects again, with three times the random moves, found a lower state at 7 of their 183 stable charges (4%).", "definitions": "Q is the mass-weighted distance along the straight line from the higher charge's minimum (x = 0) to the lower's (x = 1). A charge's relaxation energy is its energy at the other's structure above its own minimum. Its phonon energy is from the cell's curvature along Q about that minimum, and its Huang–Rhys factor counts the phonons in its relaxation. A barrier on the curves is the least classical energy at which the two states meet, with the carrier at its band's edge. Tunnelling or a crossing off the line can make a real activation energy far lower, and a repulsive centre's field adds to it. Marcus's is (released − λ)²/4λ, for the mean relaxation energy λ, where the two are within twofold. A capture is inverted if it releases more than the final charge's relaxation energy. Light's energies are vertical ones, between the level and that band's edge. They're given where they lie in the gap and both charges keep the carrier on the defect, and don't show that it glows. A width is at half height, for a Gaussian. It takes one vibration along the line for all those in the cell, and so is narrower than they would give wherever soft and stiff ones both take part. A cross-section is for direct capture by many phonons alone, into one final structure, and is the coefficient over √(3kT/m), with the density-of-states mass. It leaves out capture through excited or hydrogen-like states, other vibrations, Auger capture and light, so a real one can be far larger. The carrier is taken to be in its band, though many oxides trap holes by themselves. A host's atom between the sites, with an empty site beside it, has sometimes just swung aside by about 1 Å, with its bonds whole. A small v is a vacancy.", "notes_with_values_in_HSE06_unless_they_name_another_method": ["Some of these results are doubtful; see the notes after them."], "band_gap_eV": {"HSE06": 3.14, "DD-r²SCAN": 3.5, "HISS": 3.68, "r²SCAN": 2.61}, "level_above_valence_band_eV": {"HSE06": 3.02, "DD-r²SCAN": 3.21, "HISS": 3.42, "r²SCAN": 2.62}, "distance_between_the_minima_u½Å": {"HSE06": 1.11, "DD-r²SCAN": 1.12, "HISS": 1.14, "r²SCAN": 1.09}, "longest_move_of_an_atom_Å": {"HSE06": 0.12, "DD-r²SCAN": 0.12, "HISS": 0.12, "r²SCAN": 0.12}, "part_of_each_relaxation_energy_from_ions_beyond_the_cell_eV": 0.09, "states": [{"charge": -1, "net_spin_μB": 1, "structure_in_HSE06": "One Cl lies 0.34 Å from a 4-fold site of C, with 3 Si at 2.15 to 2.55 Å and 1 Sc at 2.32 Å. One Sc lies on a 4-fold site of Si, with 3 C at 2.06 to 2.11 Å and 1 Cl at 2.32 Å. Those two atoms are 2.32 Å apart. Of the host's other atoms, these have drawn together: Si–Si from 3.08 to 2.46 Å, Si–Si from 3.08 to 2.46 Å and Si–Si from 3.08 to 2.49 Å.", "relaxation_energy_eV": {"HSE06": 0.57, "DD-r²SCAN": 0.62, "HISS": 0.66, "r²SCAN": 0.49}, "phonon_energy_meV": {"HSE06": 55, "DD-r²SCAN": 57, "HISS": 58, "r²SCAN": 55}, "Huang_Rhys_factor": {"HSE06": 9.5, "DD-r²SCAN": 9.9, "HISS": 11.0, "r²SCAN": 8.0}}, {"charge": -2, "net_spin_μB": 0, "structure_in_HSE06": "One Cl lies 0.36 Å from a 4-fold site of C, with 3 Si at 2.12 to 2.57 Å and 1 Sc at 2.31 Å. One Sc lies on a 4-fold site of Si, with 3 C at 2.06 to 2.13 Å and 1 Cl at 2.31 Å. Those two atoms are 2.31 Å apart. Of the host's other atoms, these have drawn together: Si–Si from 3.08 to 2.46 Å, Si–Si from 3.08 to 2.42 Å, Si–Si from 3.08 to 2.50 Å, Si–Si from 3.08 to 2.50 Å and Si–Si from 3.08 to 2.46 Å, and 1 more pairs.", "relaxation_energy_eV": {"HSE06": 0.47, "DD-r²SCAN": 0.5, "HISS": 0.55, "r²SCAN": 0.44}, "phonon_energy_meV": {"HSE06": 57, "DD-r²SCAN": 58, "HISS": 60, "r²SCAN": 55}, "Huang_Rhys_factor": {"HSE06": 7.4, "DD-r²SCAN": 7.9, "HISS": 8.4, "r²SCAN": 7.0}}], "electron_capture": {"reaction": "Cl_C–Sc_Si(-1) + e⁻ → Cl_C–Sc_Si(-2)", "centre": "repulsive", "energy_released_eV": {"HSE06": 0.12, "DD-r²SCAN": 0.29, "HISS": 0.26, "r²SCAN": -0.01}, "barrier_on_the_curves_eV": {"HSE06": 0.08, "DD-r²SCAN": 0.03, "HISS": 0.04}, "Marcus's_barrier_eV": {"HSE06": 0.08, "DD-r²SCAN": 0.03, "HISS": 0.05, "r²SCAN": 0.12}, "absorbed_light_that_frees_the_carrier_eV": {"HSE06": 0.69, "DD-r²SCAN": 0.91, "HISS": 0.92, "r²SCAN": 0.47}, "doubts_on_the_cross_section": "The coupling is that of one of several orbitals of nearly the same energy, so the carrier's own may differ.", "direct_multiphonon_cross_section_at_300_K_cm²": {"HSE06": 8.3e-18, "DD-r²SCAN": 6e-17, "HISS": 3.2e-17, "r²SCAN": 6.7e-19}, "its_range_among_the_hybrids_in_decades": 0.9, "in_HSE06": {"coupling_eV_per_u½Å": 0.072, "coupling_taken_at": "Cl_C–Sc_Si(-2)", "Sommerfeld_factor_at_300_K": 0.014, "coefficient_at_300_K_cm³_per_s": 1.6e-10, "cross_section_cm²": {"150 K": 1.6e-18, "450 K": 2e-17}, "its_activation_energy_near_300_K_eV": 0.06}}, "hole_capture": {"reaction": "Cl_C–Sc_Si(-2) + h⁺ → Cl_C–Sc_Si(-1)", "centre": "attractive", "energy_released_eV": {"HSE06": 3.02, "DD-r²SCAN": 3.21, "HISS": 3.42, "r²SCAN": 2.62}, "barrier_rests_on_an_extended_curve_in": "HSE06, DD-r²SCAN, HISS and r²SCAN", "barrier_on_the_curves_eV": {"HSE06": "over 2.5", "DD-r²SCAN": "over 2.5", "HISS": "over 2.5"}, "Marcus's_barrier_eV": {"HSE06": "over 2.5", "DD-r²SCAN": "over 2.5", "HISS": "over 2.5", "r²SCAN": "over 2.5"}, "emitted_light_eV": {"HSE06": 2.45, "DD-r²SCAN": 2.59, "HISS": 2.76, "r²SCAN": 2.14}, "its_width_at_0_K_eV": {"HSE06": 0.48, "DD-r²SCAN": 0.5, "HISS": 0.52}, "doubts_on_the_cross_section": "In HSE06 the capture releases over three times its relaxation energy, where one vibration gives far too little, and other routes usually take over. An attractive centre often captures much faster through its hydrogen-like states.", "direct_multiphonon_cross_section_at_300_K_cm²": {"HSE06": "under 1e-24", "DD-r²SCAN": "under 1e-24", "HISS": "under 1e-24", "r²SCAN": "under 1e-24"}, "in_HSE06": {"coupling_eV_per_u½Å": 0.012, "coupling_taken_at": "Cl_C–Sc_Si(-1)", "Sommerfeld_factor_at_300_K": 27.0}}, "agreement_between_methods": {"the_level_lies": {"in the gap's upper half": "HSE06, DD-r²SCAN and HISS", "outside the gap": "r²SCAN"}, "the_lower_barrier_on_the_curves_is": {"the electron's": "HSE06, DD-r²SCAN, HISS and r²SCAN"}, "the_electron's_capture_is": {"not inverted": "HSE06, DD-r²SCAN, HISS and r²SCAN"}, "the_hole's_capture_is": {"inverted": "HSE06, DD-r²SCAN, HISS and r²SCAN"}, "range_of_λ_among_the_hybrids_as_percent_of_its_mean": 15}, "atoms_in_HSE06": {"orbital_that_takes_the_carrier": "By Löwdin's projections at x = 0.5 and one k-point, which can make like atoms differ, it has 33% on Si2 (mostly p), and 25% on the half of the atoms that is furthest from the defect.", "bonds_and_near_distances_that_change_most_Å_from_-1_to_-2": ["Si5–Si2 2.601 → 2.424", "Si2–Cl1 2.434 → 2.575", "Si2–Si4 2.638 → 2.499", "Si2–Si3 2.639 → 2.502", "C4–Sc1 3.070 → 2.963", "Si5–C5 1.887 → 1.947"], "columns": "atom | place at x = 0, in Å from the defect's middle | move to x = 1, in Å | moments at x = 0 and 1, in μB | Bader charges likewise", "nearest_atoms": ["Cl1 | 0.97 0.54 -0.34 | 0.02 0.01 0.02 | 0.02 0.00 | -0.86 -0.86", "Sc1 | -0.97 -0.54 0.34 | 0.01 0.01 -0.05 | 0.01 0.00 | 1.79 1.79", "C1 | -2.62 0.50 -0.32 | -0.01 0.01 0.01 | 0.00 0.00 | -2.76 -2.77", "C2 | -0.85 -2.51 -0.31 | 0.00 -0.02 0.01 | 0.00 0.00 | -2.76 -2.77", "C3 | -0.85 -0.51 2.44 | 0.00 0.00 -0.03 | 0.00 0.00 | -2.76 -2.77", "Si1 | 2.53 -0.68 0.51 | -0.01 0.01 0.00 | 0.00 0.00 | 2.85 2.86", "Si2 | 0.68 0.38 -2.75 | -0.01 0.00 -0.12 | 0.26 0.00 | 2.41 1.89", "C4 | -0.91 -0.54 -2.73 | -0.02 -0.01 0.05 | 0.04 0.00 | -2.90 -2.90", "Si3 | 0.69 2.17 -4.69 | 0.00 -0.05 0.02 | 0.06 0.00 | 2.84 2.83", "Si4 | 2.23 -0.51 -4.70 | -0.05 0.02 0.02 | 0.06 0.00 | 2.84 2.82", "Si5 | -0.84 -0.49 -4.66 | 0.07 0.04 0.04 | 0.07 0.00 | 2.81 2.77", "C5 | -2.40 -1.38 -5.27 | 0.02 0.01 0.01 | 0.01 0.00 | -2.86 -2.85"]}, "curves_in_HSE06": {"columns": "x | Q in u½Å | the cell's energy in eV above its own minimum, of Cl_C–Sc_Si(-1) | of Cl_C–Sc_Si(-2). Brackets mark a point that the curve leaves out, as one charge's electrons are changing their state there or before it, and a dash one that wasn't obtained.", "points": ["-3.39 | -3.75 | 3.742 | –", "-1.96 | -2.17 | 1.171 | (1.913)", "-1.21 | -1.33 | 0.569 | (1.320)", "-0.55 | -0.61 | 0.128 | 0.795", "0.00 | 0.00 | 0.000 | 0.377", "0.25 | 0.28 | 0.028 | 0.225", "0.50 | 0.55 | 0.116 | 0.106", "0.75 | 0.83 | 0.268 | 0.028", "1.00 | 1.11 | 0.485 | 0.000", "1.57 | 1.73 | (0.577) | 0.168", "2.05 | 2.27 | – | 0.628", "2.53 | 2.80 | – | 1.424", "3.00 | 3.32 | – | 2.624"]}, "host_crystal": {"primitive_cell_Å": ["3.0779 0.0000 0.0000", "-1.5390 2.6655 0.0000", "0.0000 0.0000 10.0772"], "supercell_matrix": [[0, 4, 0], [2, -1, -1], [-5, -2, 0]], "nearest_image_Å": 12.3, "means_over_directions_in_r²SCAN": {"optical_permittivity": 6.64, "static_permittivity": 10.0, "mean_longitudinal_optical_phonon_meV": 121}, "masses_of_one_band_and_valley_in_HSE06": {"electron": {"density_of_states": 0.35, "harmonic_mean": 0.34}, "hole": {"density_of_states": 1.6, "harmonic_mean": 0.68}}}, "notes_on_the_results": {"notes_with_values_in_HSE06_unless_they_name_another_method": ["In HSE06, DD-r²SCAN, HISS and r²SCAN part of the carrier's orbital lies far from the defect's middle, so its values may depend on the cell's size.", "In r²SCAN the level lies outside the gap, so one of the two charges would give up its carrier to a band.", "In r²SCAN the carrier changes its orbital on the defect between the minima. The curves keep to one orbital, so barriers beyond that change are less sure."]}, "run_times": ["HSE06 relaxation and search for lower electronic states in our DFT code, 3 runs (160 atoms): 26 to 29 s each on one H100.", "HSE06 in our DFT code: both charges' relaxations, the points of both curves, and the searches for lower electronic states (160 atoms): 179 s on one H100.", "HSE06 relaxation of the perfect supercell, and band edges in the primitive cell, in our DFT code (160 atoms): 12 s on one H200.", "HSE06 electron–phonon couplings with the band edges in our DFT code (160 atoms): 99 s on one H100.", "DD-r²SCAN in our DFT code: both charges' relaxations, the points of both curves, and the searches for lower electronic states (160 atoms): 232 s on one H100.", "DD-r²SCAN relaxation of the perfect supercell, and band edges in the primitive cell, in our DFT code (160 atoms): 15 s on one H100.", "HISS in our DFT code: both charges' relaxations, the points of both curves, and the searches for lower electronic states (160 atoms): 286 s on one H100.", "HISS relaxation of the perfect supercell, and band edges in the primitive cell, in our DFT code (160 atoms): 33 s on one H200.", "r²SCAN in our DFT code: both charges' relaxations, the points of both curves, and the searches for lower electronic states (160 atoms): 948 s on 32 vCPUs (Intel Xeon 6975P-C).", "r²SCAN relaxation of the perfect supercell, and band edges in the primitive cell, in our DFT code (160 atoms): 17 s on 32 vCPUs (AMD EPYC)."]}